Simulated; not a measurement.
{"title": "PH₃(g) + H* → PH₂* + H₂(g), at a surface P atom on H-covered In₀.₅Ga₀.₅P(001)-2×2", "sort": "exchange with a surface group", "process": "epitaxy on In₀.₅Ga₀.₅P from the vapour, or its doping, pretreatment or contamination", "equation": "PH₃(g) + H* → PH₂* + H₂(g)", "surface": "H-covered In₀.₅Ga₀.₅P(001)-2×2: rows of P dimers. One atom of each dimer bears H. The site is a surface P atom. In the equation, * marks a group on the surface.", "molecules": ["phosphine"], "series": [{"series": "exchange with a surface group, as the crystal changes (reaction: PH₃(g) + H* → PH₂* + H₂(g); face: (001)-2×2; cover of the other sites: H; at a surface P atom)", "what_changes": "the crystal", "here": "In₀.₅Ga₀.₅P"}, {"series": "exchange with a surface group, as the reaction changes (crystal: In₀.₅Ga₀.₅P; face: (001)-2×2; cover of the other sites: H; at a surface P atom)", "what_changes": "the reaction", "here": "PH₃(g) + H* → PH₂* + H₂(g)"}], "method": {"slab": "The slab has 7 atomic layers, and was built at the weighted mean of the r²SCAN+rVV10 lattice constants of GaP and InP. Its atoms are in one fixed random arrangement, apart from the site's, and other arrangements would give other values. Its lowest two layers are held, as is the underside's ending of H on three dangling bonds in four. The top's reconstruction and cover were chosen, and weren't tested against others. For this record DFT relaxed all but the 28 held atoms of the slab's 72 (Ga₁₂In₁₂P₃₂H₁₆), in a periodic cell of 11.32 by 11.32 Å at 90° (1.28 nm²) that is 27.5 Å high.", "dft": "Plane-wave PAW DFT in our DFT code, with a cutoff of 510 eV (around which the plane waves fade out), a 2×2 mesh of k-points shifted from Γ by 0.5 and 0.5 of a step, Gaussian smearing of 0.02 eV and a dipole correction. Each gas is one molecule in a box, at the same cutoff. Structures were converged on r²SCAN+rVV10's own forces, to 0.03 eV/Å unless a doubt says otherwise, by our optimiser, in which a learned potential only chooses the next point. Each energy is then a single point with a search for lower electronic states, magnetic ones included. The values in HSE06-D3(BJ), rev-vdW-DF2, RPBE and ωB97M-V are such single points on r²SCAN+rVV10's structures, and not those methods' own minima or saddles. RPBE has no dispersion term, so can put a state that dispersion binds, as it does a large adsorbed molecule, far too high.", "search": "Paths were searched with the potential PET-MAD (PET-MAD-S 1.6, learned from r²SCAN without spin), with D3(BJ) added. From 1 choice of reacting atoms it relaxed 112 poses with the bonds half made, tried to climb from 17 of them to saddles, and drove the bonds from 10 other starts, and found 11 paths, repeats included. 3 of the lowest paths were then tried in DFT. The record gives one that runs downhill from the gas if there is one, and otherwise the lowest, preferring those without side reactions. Each saddle has a negative curvature in DFT, and was followed down on both sides. A lower path, or another reaction altogether, may exist. Any barrier between the gas and the path's start wasn't searched for in DFT.", "zero_point_terms": "They are harmonic, from the vibrations of 9 atoms at and around the reacting bonds, with all the others held. Each is for r²SCAN+rVV10's own states, and needn't suit a method whose value is between others. ", "warnings": "The optimiser's points go through the program's interface for dynamics, which can warn of a trajectory's energy whenever the search jumps to an unrelated structure. A real change of electronic state at a given structure shows against its single point, and is then listed as a doubt."}, "known_errors": ["This sort of step hasn't been checked against measurements. Where 17 of our saddles' energies from the gas were set against experiments, mostly for small molecules on silicon and metals, r²SCAN+rVV10 was off by 0.38 eV on average (70% of their mean size), and too low in 16. On the same structures the error was 0.30 eV (55%) in rev-vdW-DF2, 0.28 eV (51%) in RPBE.", "In 94 random steps of this kind, a second search with two to four times the tries found a path more than 0.1 eV lower, or one with no barrier, in 6, where barriers averaged 1.0 eV. Six slower ones hadn't ended, and neither search can find a mechanism that wasn't among its routes.", "On our structures, mostly of non-metals, VASP's single points repeated 133 of r²SCAN+rVV10's barriers to 0.008 eV on average (1% of their mean size), and 159 reaction energies to 0.012 eV (1%). A finer k-mesh moved such values by under 0.01 eV on average (under 1%), and by 0.17 eV at most.", "Energies are electronic ones, extrapolated to no smearing, with no zero-point, thermal or entropy terms and no spin–orbit coupling. They hold for this slab and coverage, and the slab's size wasn't varied for this case."], "reacting_bonds": {"site_and_mechanism": "the molecule's H atom bonds to the surface group's H atom, and the rest of the molecule stays on the surface", "bonds_to_form": ["H74–H71"], "bonds_to_break": ["P73–H74", "P4–H71"], "pairs_that_the_search_drew_together": ["P73–P4"]}, "outcome": "One saddle was found on the path.", "values": [{"quantity": "barrier", "definition": "The energy of the saddle less that of the adsorbed complex. The path itself starts 0.07 eV above the latter, and no barrier between those two was calculated.", "eV": {"r²SCAN+rVV10": 1.67, "HSE06-D3(BJ)": 1.8, "rev-vdW-DF2": 1.52, "RPBE": 1.59, "ωB97M-V": 2.42}, "agreement": "The slab's 4 methods with dispersion span 0.90 eV, or 54% of r²SCAN+rVV10's value.", "zero_point_term_to_add_eV": {"r²SCAN+rVV10": -0.09}}, {"quantity": "saddle's energy from the gas", "definition": "The energy of the saddle less that of the reactants apart. It's negative where the saddle lies below the gas's level.", "eV": {"r²SCAN+rVV10": 1.3, "HSE06-D3(BJ)": 1.32, "rev-vdW-DF2": 1.18, "RPBE": 1.69, "ωB97M-V": 2.0}, "agreement": "The slab's 4 methods with dispersion agree on the sign, and span 0.82 eV, or 63% of r²SCAN+rVV10's value. RPBE, without dispersion, has the same sign as r²SCAN+rVV10.", "zero_point_term_to_add_eV": {"r²SCAN+rVV10": -0.05}}, {"quantity": "reverse barrier", "definition": "The energy of the saddle less that of the path's end.", "eV": {"r²SCAN+rVV10": 0.79, "HSE06-D3(BJ)": 0.87, "rev-vdW-DF2": 0.8, "RPBE": 0.99, "ωB97M-V": 1.35}, "agreement": "The slab's 4 methods with dispersion span 0.56 eV, or 71% of r²SCAN+rVV10's value.", "zero_point_term_to_add_eV": {"r²SCAN+rVV10": 0.01}}, {"quantity": "largest rise", "definition": "Each method's own largest rise from one state to a later one, between the reactants and the products, among the states that it calculated. In r²SCAN+rVV10 it's from the adsorbed complex to the saddle.", "eV": {"r²SCAN+rVV10": 1.67, "HSE06-D3(BJ)": 1.8, "rev-vdW-DF2": 1.52, "RPBE": 1.69, "ωB97M-V": 2.42}, "agreement": "The slab's 4 methods with dispersion span 0.90 eV, or 54% of r²SCAN+rVV10's value.", "zero_point_term_to_add_eV": {"r²SCAN+rVV10": -0.09}}, {"quantity": "adsorption energy", "definition": "The energy of the adsorbed complex less that of the reactants apart. It's negative where the gas binds, before it reacts. Only places near the reacting sites were searched.", "eV": {"r²SCAN+rVV10": -0.37, "HSE06-D3(BJ)": -0.48, "rev-vdW-DF2": -0.33, "RPBE": 0.11, "ωB97M-V": -0.42}, "agreement": "The slab's 4 methods with dispersion agree on the sign, and span 0.15 eV, or 41% of r²SCAN+rVV10's value. RPBE, without dispersion, has the opposite sign to r²SCAN+rVV10.", "zero_point_term_to_add_eV": {"r²SCAN+rVV10": 0.04}}, {"quantity": "reaction energy", "definition": "The energy of the products apart less that of the reactants apart. It's negative where the step releases energy. The surface after was relaxed from this path's end, and may not be in its lowest form.", "eV": {"r²SCAN+rVV10": 0.54, "HSE06-D3(BJ)": 0.51, "rev-vdW-DF2": 0.43, "RPBE": 0.72, "ωB97M-V": 0.69}, "agreement": "The slab's 4 methods with dispersion agree on the sign, and span 0.26 eV, or 48% of r²SCAN+rVV10's value. RPBE, without dispersion, has the same sign as r²SCAN+rVV10.", "zero_point_term_to_add_eV": {"r²SCAN+rVV10": -0.12}}, {"quantity": "reaction energy to the lowest product found", "definition": "The same equation's energy, to the lowest product of a separate search over sites and conformers, which a learned potential proposed and DFT relaxed. No path to that product was calculated. This case's series take this value. In it P4 is bonded to P73, P5, Ga12 and In14; P73 is bonded to H76, H75 and P4.", "eV": {"r²SCAN+rVV10": -0.18, "HSE06-D3(BJ)": -0.24, "rev-vdW-DF2": -0.22, "RPBE": 0.07, "ωB97M-V": -0.1}, "agreement": "The slab's 4 methods with dispersion agree on the sign, and span 0.14 eV, or 78% of r²SCAN+rVV10's value. RPBE, without dispersion, has the opposite sign to r²SCAN+rVV10."}, {"quantity": "reaction energy before anything leaves", "definition": "The energy of the path's end less that of the reactants apart.", "eV": {"r²SCAN+rVV10": 0.51, "HSE06-D3(BJ)": 0.45, "rev-vdW-DF2": 0.39, "RPBE": 0.7, "ωB97M-V": 0.65}, "agreement": "The slab's 4 methods with dispersion agree on the sign, and span 0.26 eV, or 51% of r²SCAN+rVV10's value. RPBE, without dispersion, has the same sign as r²SCAN+rVV10.", "zero_point_term_to_add_eV": {"r²SCAN+rVV10": -0.06}}, {"quantity": "desorption energy of what leaves", "definition": "The energy of the products apart less that of the path's end. It includes the surface's relaxation afterwards, and no barrier to it was searched for.", "eV": {"r²SCAN+rVV10": 0.03, "HSE06-D3(BJ)": 0.06, "rev-vdW-DF2": 0.05, "RPBE": 0.01, "ωB97M-V": 0.05}, "agreement": "The slab's 4 methods with dispersion agree on the sign, and span 0.03 eV.", "zero_point_term_to_add_eV": {"r²SCAN+rVV10": -0.05}}], "rate_constants": {"about": "log₁₀ of rates in s⁻¹ over one saddle at one site, by harmonic transition-state theory. Each takes its method's energies, and r²SCAN+rVV10's quantum vibrations of the atoms that the zero-point terms cover, with those under 50 cm⁻¹ raised to that. The spread is that of the methods with dispersion. It isn't the whole error, since tunnelling, other paths, anharmonic motion and the other atoms' entropy are left out. None is given where a barrier is too low for the theory, or from a molecule that the method binds by under 3kT. They haven't been checked against measurements, and aren't rates of growth or etching.", "tables": [{"of": "From the gas over the saddle. It's for a free site and an ideal gas at 1 Torr, and holds while adsorbed molecules mostly desorb again. None is given where they would mostly fill the site. ", "rates": [{"celsius": 400, "log10_per_second": {"r²SCAN+rVV10": -7.2, "HSE06-D3(BJ)": -7.3, "rev-vdW-DF2": -6.3, "RPBE": -10.1, "ωB97M-V": -12.4}, "spread_in_decades": 6.1}, {"celsius": 550, "log10_per_second": {"r²SCAN+rVV10": -5.4, "HSE06-D3(BJ)": -5.5, "rev-vdW-DF2": -4.6, "RPBE": -7.8, "ωB97M-V": -9.6}, "spread_in_decades": 5.0}, {"celsius": 700, "log10_per_second": {"r²SCAN+rVV10": -4.1, "HSE06-D3(BJ)": -4.2, "rev-vdW-DF2": -3.5, "RPBE": -6.1, "ωB97M-V": -7.7}, "spread_in_decades": 4.2}]}, {"of": "From the adsorbed complex over the saddle. The molecule can desorb instead, so this doesn't rank gases by how readily they react. ", "rates": [{"celsius": 400, "log10_per_second": {"r²SCAN+rVV10": -0.5, "HSE06-D3(BJ)": -1.4, "rev-vdW-DF2": 0.7, "RPBE": null, "ωB97M-V": -6.0}, "spread_in_decades": 6.7}, {"celsius": 550, "log10_per_second": {"r²SCAN+rVV10": 1.7, "HSE06-D3(BJ)": 0.9, "rev-vdW-DF2": 2.7, "RPBE": null, "ωB97M-V": -2.9}, "spread_in_decades": 5.6}, {"celsius": 700, "log10_per_second": {"r²SCAN+rVV10": 3.2, "HSE06-D3(BJ)": 2.5, "rev-vdW-DF2": 4.0, "RPBE": null, "ωB97M-V": -0.6}, "spread_in_decades": 4.6}]}]}, "states": {"about": "All of these are r²SCAN+rVV10's, unless a key names another method. An atom's number is its place in the cell, and a bonded neighbour is any atom within about 1.3 times the sum of the covalent radii, which at a saddle can be a mere contact. Energies count from the surface before the step, with any arriving gas far away. An imaginary wavenumber is from DFT's curvature along a direction that the optimiser's model gave, so its size is a lower limit. Stiff vibrations are the harmonic ones above 1300 cm⁻¹, of the atoms around the reacting bonds alone. Bader's charges are left out where their basins were doubtful, and on a slab with covalent bonds between like atoms, where their signs can mislead. Löwdin's are on another scale, and are too positive by the electrons that their orbitals miss, as their mean shows. A slab's gap and edges are those of the whole thin slab at its k-points, surface states and underside included, so they aren't the material's own. Those points omit Γ, so they can overstate even the slab's gap, and serve only to compare states. Where a molecule has no bound empty level, its LUMO is a state of its box. The dipole is the whole cell's, and is positive where its positive end is on top.", "in_order": [{"state": "the surface before the step", "is": "a minimum", "lengths_Å": {"P4–H71": 1.41}, "stiff_vibrations_per_cm": [2398], "bonded_neighbours_Å": {"P4": "H71 1.41, P5 2.23, Ga12 2.43, In14 2.59", "H71": "P4 1.41"}, "loewdin_charges_e": {"P4": 0.12, "H71": 0.06, "mean of all atoms": 0.03}, "gap_eV": {"r²SCAN+rVV10": 1.76, "HSE06-D3(BJ)": 2.25}, "band_edges_from_the_vacuum_eV": {"r²SCAN+rVV10": {"highest_filled": -5.1, "lowest_empty": -3.34}, "HSE06-D3(BJ)": {"highest_filled": -5.35, "lowest_empty": -3.1}}, "dipole_e_Å": -0.21}, {"state": "the arriving gas", "is": "a molecule of PH₃", "lengths_Å": {"P73–H74": 1.42}, "stiff_vibrations_per_cm": [2395, 2403, 2405], "bonded_neighbours_Å": {"P73": "H74 1.42, H75 1.42, H76 1.42", "H74": "P73 1.42"}, "loewdin_charges_e": {"P73": 0.06, "H74": 0.04, "mean of all atoms": 0.05}, "homo_lumo_gap_eV": {"r²SCAN+rVV10": 6.77, "HSE06-D3(BJ)": 6.92}}, {"state": "the adsorbed complex", "is": "a minimum off the path, the lowest that was found with the gas whole, which may lie at another site", "energy_eV": -0.37, "lengths_Å": {"P73–H74": 1.42, "P73–In14": 3.55, "P73–In11": 3.69}, "stiff_vibrations_per_cm": [2394, 2397, 2411, 2420], "bonded_neighbours_Å": {"In11": "P20 2.55, P17 2.55, P2 2.55, P3 2.65", "In14": "P22 2.54, P20 2.56, P6 2.56, P4 2.59", "P73": "H74 1.42, H76 1.42, H75 1.42", "H74": "P73 1.42"}, "loewdin_charges_e": {"In11": 0.29, "In14": 0.27, "P73": 0.1, "H74": 0.05, "mean of all atoms": 0.03}, "gap_eV": {"r²SCAN+rVV10": 1.77, "HSE06-D3(BJ)": 2.27}, "dipole_e_Å": -0.05}, {"state": "the path's start", "is": "a minimum", "energy_eV": -0.31, "lengths_Å": {"H74–H71": 2.61, "P73–H74": 1.42, "P4–H71": 1.41, "P73–P4": 3.8}}, {"state": "the saddle", "is": "a saddle", "energy_eV": 1.3, "lengths_Å": {"H74–H71": 0.88, "P73–H74": 1.92, "P4–H71": 1.9, "P73–P4": 3.97}, "angles_deg": {"P73–H74–H71": 139, "P4–H71–H74": 150}, "imaginary_wavenumber_per_cm": 384, "stiff_vibrations_per_cm": [2193, 2392, 2407], "bonded_neighbours_Å": {"P4": "P5 2.24, Ga12 2.40, In14 2.55", "H71": "H74 0.88", "P73": "H75 1.42, H76 1.42, P2 2.31", "H74": "H71 0.88"}, "loewdin_charges_e": {"P4": -0.06, "H71": 0.07, "P73": 0.18, "H74": -0.06, "mean of all atoms": 0.03}, "gap_eV": {"r²SCAN+rVV10": 1.5, "HSE06-D3(BJ)": 1.87}, "dipole_e_Å": -0.09, "other_bonds_since_the_reactants": "P2–P73 formed"}, {"state": "the path's end", "is": "a minimum", "energy_eV": 0.51, "lengths_Å": {"H74–H71": 0.74, "P73–H74": 4.2, "P4–H71": 3.4, "P73–P4": 5.16}, "stiff_vibrations_per_cm": [2369, 2379, 4392], "bonded_neighbours_Å": {"P4": "P5 2.27, Ga12 2.38, In14 2.53", "H71": "H74 0.74", "P73": "H75 1.42, H76 1.42, P2 2.19", "H74": "H71 0.74"}, "loewdin_charges_e": {"P4": -0.16, "H71": 0.04, "P73": 0.14, "H74": 0.03, "mean of all atoms": 0.03}, "gap_eV": {"r²SCAN+rVV10": 1.56, "HSE06-D3(BJ)": 2.06}, "dipole_e_Å": -0.13, "other_bonds_since_the_reactants": "P2–P73 formed"}, {"state": "the surface after the step", "is": "a minimum", "lengths_Å": {"P73–P4": 5.19}, "stiff_vibrations_per_cm": [2366, 2377], "bonded_neighbours_Å": {"P4": "P5 2.27, Ga12 2.38, In14 2.53", "P73": "H75 1.42, H76 1.42, P2 2.19"}, "loewdin_charges_e": {"P4": -0.16, "P73": 0.14, "mean of all atoms": 0.03}, "gap_eV": {"r²SCAN+rVV10": 1.56, "HSE06-D3(BJ)": 2.05}, "band_edges_from_the_vacuum_eV": {"r²SCAN+rVV10": {"highest_filled": -4.79, "lowest_empty": -3.24}, "HSE06-D3(BJ)": {"highest_filled": -5.05, "lowest_empty": -3.0}}, "dipole_e_Å": -0.11, "other_bonds_since_the_reactants": "P2–P73 formed"}, {"state": "the leaving gas", "is": "a molecule of H₂", "lengths_Å": {"H74–H71": 0.74}, "stiff_vibrations_per_cm": [4427], "bonded_neighbours_Å": {"H71": "H74 0.74", "H74": "H71 0.74"}, "loewdin_charges_e": {"H71": 0.04, "H74": 0.04, "mean of all atoms": 0.04}, "homo_lumo_gap_eV": {"r²SCAN+rVV10": 10.91, "HSE06-D3(BJ)": 11.49}}]}, "structures": {"about": "Positions in Å of the reacting groups and the atoms that hold them, with the vacuum along +z. The slab is periodic in its plane, so two bonded atoms may be printed a cell apart. The minima and saddles are r²SCAN+rVV10's.", "the path's start": "P2 10.36 0.84 15.45; P4 6.30 4.97 15.09; P5 4.79 6.59 15.26; Ga12 5.48 2.97 13.95; In14 8.46 5.97 14.08; H71 6.50 4.63 16.44; P73 7.44 1.90 17.01; H74 6.44 2.43 17.86; H75 8.37 2.94 17.29; H76 7.98 1.04 18.01", "the saddle": "P2 10.34 0.87 15.21; P4 6.32 4.91 15.30; P5 4.82 6.57 15.31; Ga12 5.52 3.06 14.00; In14 8.35 5.91 14.14; H71 7.04 3.99 16.80; P73 8.92 2.15 16.49; H74 7.59 3.38 17.12; H75 9.83 2.68 17.44; H76 8.39 1.16 17.35", "the path's end": "P2 10.44 0.79 15.11; P4 6.33 4.87 15.48; P5 4.83 6.57 15.32; Ga12 5.55 3.14 14.05; In14 8.26 5.86 14.19; H71 6.43 3.28 18.48; P73 9.68 1.30 17.09; H74 6.42 2.96 19.15; H75 10.94 1.51 17.71; H76 9.56 -0.03 17.58"}, "run_times": ["relaxations with the learned potential PET-MAD and D3(BJ) (72 atoms): 20 s on 8 vCPUs (AMD EPYC).", "search for the step's paths with the learned potential PET-MAD and D3(BJ), 2 runs (76 atoms): 2,123 to 2,163 s each on 16 vCPUs (AMD EPYC, Intel Xeon).", "r²SCAN+rVV10 relaxation in our DFT code, with the learned potential PET-MAD choosing the steps, 11 runs (72 to 76 atoms): 31 to 160 s each on 16 vCPUs (AMD EPYC, Intel Xeon).", "r²SCAN+rVV10 single point in our DFT code, with a search for lower electronic states, 14 runs (72 to 76 atoms): 62 to 231 s each on 16 vCPUs (AMD EPYC, Intel Xeon).", "r²SCAN+rVV10 relaxation of a molecule in our DFT code, with the learned potential PET-MAD choosing the steps, 3 runs (2 to 4 atoms): 12 to 22 s each on 8 vCPUs (AMD EPYC).", "r²SCAN+rVV10 single point of a molecule in our DFT code, with a search for lower electronic states, 2 runs (2 to 4 atoms): 16 to 19 s each on 8 vCPUs (AMD EPYC).", "r²SCAN+rVV10 search for saddles and their ends in our DFT code, with the learned potential PET-MAD choosing the steps (76 atoms): 568 s on 16 vCPUs (AMD EPYC).", "search for the lowest product with the learned potential PET-MAD and D3(BJ), 2 runs (76 atoms): 117 to 136 s each on 16 vCPUs (AMD EPYC).", "rev-vdW-DF2 single point in our DFT code, with a search for lower electronic states, 2 runs (72 to 74 atoms): 47 to 63 s each on 16 vCPUs (AMD EPYC).", "RPBE single point in our DFT code, with a search for lower electronic states, 2 runs (72 to 74 atoms): 37 to 42 s each on 16 vCPUs (AMD EPYC).", "HSE06-D3(BJ) single point in our DFT code, with a search for lower electronic states (74 atoms): 20 s on one H100.", "ωB97M-V single point in our DFT code, with a search for lower electronic states (74 atoms): 46 s on one H100.", "rev-vdW-DF2 single point of a molecule in our DFT code, with a search for lower electronic states, 2 runs (2 to 4 atoms): 9 s each on 8 vCPUs (AMD EPYC).", "RPBE single point of a molecule in our DFT code, with a search for lower electronic states, 2 runs (2 to 4 atoms): 5 to 6 s each on 8 vCPUs (AMD EPYC).", "HSE06-D3(BJ) single point of a molecule in our DFT code, with a search for lower electronic states, 2 runs (2 to 4 atoms): 9 to 10 s each on 8 vCPUs (AMD EPYC).", "ωB97M-V single point of a molecule in our DFT code, with a search for lower electronic states, 2 runs (2 to 4 atoms): 21 to 29 s each on 8 vCPUs (AMD EPYC).", "HSE06-D3(BJ) single point in our DFT code, with a search for lower electronic states (72 atoms): 24 s on one H200.", "ωB97M-V single point in our DFT code, with a search for lower electronic states (72 atoms): 42 s on one H200.", "rev-vdW-DF2 single points on 4 structures in our DFT code, with a search for lower electronic states (76 atoms): 194 s on 16 vCPUs (AMD EPYC).", "RPBE single points on 4 structures in our DFT code, with a search for lower electronic states (76 atoms): 147 s on 16 vCPUs (AMD EPYC).", "HSE06-D3(BJ) single points on 4 structures in our DFT code, with a search for lower electronic states (76 atoms): 90 s on one H200.", "ωB97M-V single points on 4 structures in our DFT code, with a search for lower electronic states (76 atoms): 188 s on one H200.", "r²SCAN+rVV10 force constants by finite differences in our DFT code, 5 runs (72 to 76 atoms): 246 to 485 s each on 16 vCPUs (AMD EPYC).", "r²SCAN+rVV10 force constants by finite differences in our DFT code, 2 runs (2 to 4 atoms): 19 to 36 s each on 8 vCPUs (AMD EPYC)."]}